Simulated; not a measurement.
{"formula": "Mn3Ta2O8", "space_group": "I4_1/a", "property": "relaxed structure and ground state", "method": {"name": "PBEsol", "program": "VASP 6.6.1", "in_general": "The crystal is relaxed with density functional theory in VASP, a plane-wave PAW code, using PBEsol, a GGA functional, with spin. DFT starts from a learned potential's guess (PET-MAD or PET-OMat) where that lies near the starting structure, and from the starting structure too where the guess goes far. A few collinear magnetic orders are tried wherever a moment survives, and the relaxation keeps the starting symmetry unless such an order lowers it. All this is at 0 K, for perfectly ordered crystals, without zero-point energy, spin–orbit coupling, a Hubbard U or long-range dispersion forces. VASP gives the energies, forces and stresses, and our own optimiser moves the atoms and the cell, with the stress corrected for the finite cutoff."}, "structure": {"origin_choice": 2, "cell": {"a": 11.171, "c": 9.745}, "sites": [["Mn", "4a", 0, 0.25, 0.125], ["Mn", "4b", 0, 0.25, 0.625], ["Mn", "16f", 0.11, 0.0397, 0.4129], ["Ta", "16f", 0.073, 0.0533, 0.8688], ["O", "16f", 0.0375, 0.396, 0.0236], ["O", "16f", 0.0485, 0.3755, 0.4726], ["O", "16f", 0.0717, 0.4503, 0.7552], ["O", "16f", 0.1708, 0.46, 0.2534]], "relaxed_in": "PBEsol", "starting_structure": "a measured one from the Crystallography Open Database", "before_relaxation": {"space_group": "I4_1/a", "origin_choice": 2, "cell": {"a": 11.213, "c": 9.772}, "sites": [["Mn", "4a", 0, 0.25, 0.125], ["Mn", "4b", 0, 0.25, 0.625], ["Mn", "16f", 0.1206, 0.0479, 0.4031], ["Ta", "16f", 0.0776, 0.0562, 0.8703], ["O", "16f", 0.0371, 0.3971, 0.0187], ["O", "16f", 0.0491, 0.379, 0.4598], ["O", "16f", 0.0589, 0.4478, 0.7507], ["O", "16f", 0.1828, 0.4632, 0.2421]]}}, "values": {"volume_Å3_per_atom": 11.69, "density_g_per_cm3": 7.15, "formation_energy_eV_per_atom": -2.149, "band_gap_eV": 1.52, "least_direct_gap_eV": 1.52, "magnetic_order": "antiferromagnetic", "net_spin_moment_μB_per_formula_unit": 0.0, "largest_atomic_spin_moment_μB": 4.01}, "measured": ["Measured at 100 K: a = 11.213 Å and c = 9.772 Å (Rickert et al., Inorganic Chemistry, 2015; COD 4343261). The relaxed volume is 1.0% smaller. In the measured cell, the relaxed fractional coordinates put every atom within 0.18 Å of its measured place."], "notes_on_the_results": {"notes": ["Relaxed Mn₃Ta₂O₈: space group I4_1/a, 52 atoms in the primitive cell, 11.69 Å³ per atom, 7.15 g/cm³", "Neighbours: Mn1 has 4 O at 1.95 Å [MnO₄ tetrahedron, angles 105 to 119°]. Mn2 has 8 O (4 at 2.11 and 4 at 2.69 Å). Mn3 has 6 O (4 at 1.97 to 2.25 and 2 at 2.54 to 2.68 Å) [1 more O at 2.94 Å]. Ta has 6 O at 1.92 to 2.08 Å [TaO₆ octahedron, angles 75 to 106°]. O1 has 2 Mn at 1.95 and 2.68 Å and 2 Ta at 2.03 and 2.08 Å. O2 has 1 Ta at 1.97 Å and 3 Mn (1 at 2.09, 1 at 2.11 and 1 at 2.25 Å). O3 has 1 Ta at 1.96 Å and 3 Mn (1 at 1.97, 1 at 2.01 and 1 at 2.69 Å). O4 has 2 Ta at 1.92 and 1.99 Å (152° apart) and 1 Mn at 2.54 Å. The shortest Mn–Mn distance is 3.12 Å, Ta–Ta 3.26 Å and Mn–Ta 3.29 Å.", "Formation energy: −2.149 eV per atom, from α-Mn (space group I-43m, taken as ferrimagnetic, unlike the real metal), bcc Ta (space group Im-3m) and O₂ molecules.", "Magnetism: antiferromagnetic, with no net moment. Spins are opposed in all of the Mn3–Mn3 pairs at 3.12 Å and in all at 3.35 Å. The moments within atomic spheres, whose radii are about 0.4 of each atom's shortest bond and so grow with it, are Mn1 ±3.64, Mn2 ±4.01, Mn3 ±3.78, O1 ±0.05 μB. A doubled cell would be over our limit of 80 atoms, so spins that are one cell apart were parallel in every start.", "This is the lowest state found from eight collinear starts. On the structure relaxed from parallel spins, rougher runs with fewer k-points give the states these energies in meV per Mn, by the share of pairs that are opposed: this order (all of Mn3–Mn3 at 3.22 Å, all of Mn2–Mn3 at 3.40 Å and none of Mn1–Mn3 at 3.86 Å), −78; all of Mn3–Mn3 at 3.22 Å, all of Mn2–Mn3 at 3.40 Å and all of Mn1–Mn3 at 3.86 Å, −75; all of Mn3–Mn3 at 3.22 Å, none of Mn2–Mn3 at 3.40 Å and none of Mn1–Mn3 at 3.86 Å, −68; parallel, 0. With each relaxed and with the full k-points, this state lies 84 meV per Mn below parallel spins. The list leaves out further states, from −66 up.", "Band gap (PBEsol): 1.52 eV, direct, at Γ. The valence bands are as high at a point near k = (0.08, 0.42, 0), to within 0.01 eV. Here k is in the reciprocal axes of the conventional cell."]}, "run_times": {"this_calculation": ["The learned potential PET-OMat, first guess at the structure, which DFT may not use (52 atoms): 11 s on 4 vCPUs (Intel Xeon).", "VASP, PBEsol single point, 11 runs (52 atoms, spin-polarised): from 7.2 min to 36 min (both of those: 3×3×3 k-mesh, light settings) on 32 vCPUs (AMD EPYC), summing to 2.6 h.", "The learned potential PET-OMat, finite-difference Hessian to precondition DFT's relaxation, 3 runs (52 atoms): 19 to 22 s each on 4 vCPUs (AMD EPYC), summing to 61 s.", "VASP, PBEsol relaxation, 3 runs (52 atoms, spin-polarised): from 20 min (3×3×3 k-mesh, 3 steps) to 75 min (2×2×2 k-mesh, 6 steps) on 32 vCPUs, summing to 2.3 h.", "VASP, PBEsol single point with band energies (52 atoms, 32 k-points, bands at 44 k-points, spin-polarised): 76 min on 32 vCPUs (Intel Xeon).", "Together these used 197 vCPU-hours."]}}